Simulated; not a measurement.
{"material": "amorphous TiO₂", "defect": "interstitial B", "method": "These results are calculated by density functional theory, in the hybrid HSE06 unless a key names another functional. The film is modelled by 6 periodic cells, with no surface, which were chosen from 8 for a low energy and a wide gap. First the learned potential PET-MAD-S 1.6 quenched them from the melt at about 50 K/ps, with springs to keep hot anions from pairing. r²SCAN then aged each by keeping whichever of over 100 local disturbances lowered it, and r²SCAN+rVV10 relaxed it to zero stress. Plain r²SCAN then relaxed its atoms once more. Each site is a random hollow of a cell. The film only relaxes about the defect, and isn't melted or annealed with it, so an impurity that was there during growth may be bonded otherwise. The search can move the defect by a bond or more, and to another place at each charge. Our plane-wave PAW DFT code relaxed each charge at fixed volume and spin, first in r²SCAN (500 eV) from distorted starts and from the neighbouring charges' structures, and then in HSE06 (450 eV) from the best of those, at Γ. Spin–orbit coupling and zero-point motion are left out. Charged cells have Kumagai and Oba's correction, and vertical levels that of Gake et al., both in our own code, with the film's dielectric constants from perturbation theory in r²SCAN, at Γ in one to three of its cells. A carrier that is trapped away from the defect gets a point charge of its own, even in a neutral cell. Where such a neutral has one pair and no spin, the defect's point charge is shifted by the dipole of the ions' moves. With a distant carrier the correction is rough, and can be off by more than the error stated below.", "known_error": "In our tests, mostly on vacancies, H and main-group guests in oxides and nitrides, a site's thermodynamic level in HSE06 moved by 0.05 eV in VASP at the same structures (root mean square), by 0.2 in a cell four times as large, and by 0.2 with 60% more starts, which moved a mean of six sites by 0.1. Most hardly moved, and a few by 1 eV or more. Those starts moved HSE06's vertical levels by 0.4 eV, and formation energies in both HSE06 and r²SCAN by 0.2, apart from two sites in Si₃N₄. Where we compared them, HSE06's gaps of such cells lay from about 1.5 eV under measured ones (SiO₂ and AlN) to about 1 over (Nb₂O₅), so whether a level near an edge is in a real film's gap isn't settled.", "check_against_measurements": "In HSE06, eleven vertical levels in amorphous oxides were 0.9 eV from measured absorption, photoemission and detrapping energies (root mean square), which misses our bar of 0.6, though an absorption also has the attraction that these leave out. The error in a change was 1.2 eV, against 2.1 for predicting none. HSE06's thermodynamic levels in two silicate glasses failed against redox potentials in melts: under 80% of pairs were in order, and changes were worse than predicting none. A melt compensates each charge and these cells don't, and the errors follow the defect's charge, by about 1 eV for each unit.", "definitions": "A level is the Fermi level at which two relaxed charges are equal in energy, whatever barrier lies between them. A vertical level keeps the atoms of its first charge, and has no attraction between electron and hole. Each method's edges are its own highest filled and lowest empty levels of the same cell with nothing added. They can be tail states, and they and the film's own traps can lie on the miscoordinated atoms that a fast quench leaves. U is the level at which a charge gains an electron less that at which it loses one. It is given only at sites where every carrier is on or beside the defect, and the spin on the B changes in both steps with no bond between anions made or broken, so its mean needn't be the difference of the mean levels. A carrier counts as spread if under about half of it lies in a sphere of 15 atoms' volume. So small a cell can't hold a shallow, hydrogen-like state. A state with no unpaired electron is spin-restricted. Each method has its own state of each charge, which is the lowest that it found before any correction, except that one with a spread carrier has to be 0.7 eV lower to count, and one with a carrier trapped elsewhere 0.5 eV. Charges that weren't tried can be lower, as the film itself can trap further carriers. A bond is any contact within 0.45 Å of the covalent radii's sum that no third atom bridges at over 80°. But two cations, or two anions, that have two N or O neighbours in common count as bonded only if they share a filled orbital near the gap. Formation energies have the Fermi level at the method's own valence edge, and exchange atoms with α-rhombohedral B. They leave out what the glass itself gained, where undoing the defect shows a gain. If the B held all the change, its formal valence would be the charge.", "charges_tried": ["+3", "+2", "+1"], "sites": 6, "levels": [{"charges": "+3/+2", "above_valence_edge_in_hse06_ev": {"mean": 3.32, "standard_deviation": 0.16, "sites": 6}, "below_conduction_edge_in_hse06_ev": {"mean": 0.92, "standard_deviation": 0.17, "sites": 6}, "above_valence_edge_by_site_in_hse06_ev": [3.53, 3.19, 3.35, 3.07, 3.43, 3.34], "above_valence_edge_where_all_carriers_are_on_or_beside_the_defect_in_hse06_ev": {"mean": 3.35, "sites": 1}, "above_valence_edge_in_r2scan_ev": {"mean": 2.7, "standard_deviation": 0.08, "sites": 6}, "notes_on_hse06": ["At 5 of the 6 sites a carrier lies mainly on the film's atoms beyond the defect's first neighbours at charge +2, in a trap that the film has anyway or that the defect made.", "At 1 of the 6 sites the spin changes on the atoms beside the B, and hardly on the B itself."]}, {"charges": "+2/+1", "above_valence_edge_in_hse06_ev": {"mean": 3.55, "standard_deviation": 0.14, "sites": 6}, "below_conduction_edge_in_hse06_ev": {"mean": 0.69, "standard_deviation": 0.16, "sites": 6}, "above_valence_edge_by_site_in_hse06_ev": [3.41, 3.52, 3.55, 3.43, 3.78, 3.62], "above_valence_edge_in_r2scan_ev": {"mean": 2.86, "standard_deviation": 0.1, "sites": 5}, "notes_on_hse06": ["At 5 of the 6 sites a carrier lies mainly on the film's atoms beyond the defect's first neighbours at charge +2 and +1, in a trap that the film has anyway or that the defect made.", "At 1 of the 6 sites a carrier lies mainly on the film's atoms beyond the defect's first neighbours at charge +1, in a trap that the film has anyway or that the defect made."]}, {"charges": "+3/+1", "above_valence_edge_in_hse06_ev": {"mean": 3.43, "standard_deviation": 0.12, "sites": 6}, "below_conduction_edge_in_hse06_ev": {"mean": 0.81, "standard_deviation": 0.14, "sites": 6}, "above_valence_edge_by_site_in_hse06_ev": [3.47, 3.35, 3.45, 3.25, 3.61, 3.48], "above_valence_edge_in_r2scan_ev": {"mean": 2.77, "standard_deviation": 0.07, "sites": 5}, "notes_on_hse06": ["At all 6 sites a carrier lies mainly on the film's atoms beyond the defect's first neighbours at charge +1, in a trap that the film has anyway or that the defect made."]}], "vertical_levels": [{"from_charge": "+2", "to_charge": "+3", "above_valence_edge_in_hse06_ev": {"mean": 2.31, "sites": 1}, "below_conduction_edge_in_hse06_ev": {"mean": 1.96, "sites": 1}, "above_valence_edge_by_site_in_hse06_ev": [null, null, 2.31, null, null, null], "notes_on_hse06": ["At 5 of the 6 sites there is no value, as a carrier lay away from the defect, the orbital nearest the gap wasn't the defect's, the changed state wasn't found on it, or a calculation failed. Any mean leaves such sites out."]}], "states_in_hse06": [{"charge": "+3", "sites_where_it_is_the_lowest_of_the_charges_tried_somewhere_in_the_gap": 6, "sites_by_unpaired_electrons": {"0": 6}, "bonds_of_the_added_B": {"O": {"mean_number": 3.2, "mean_length_angstrom": 1.39}}, "formation_energy_in_r2scan_ev": {"mean": -8.81, "standard_deviation": 0.36, "sites": 6}}, {"charge": "+2", "sites_by_where_its_carriers_lie": {"some trapped elsewhere in the film": 5, "on or beside the defect": 1}, "sites_where_it_is_the_lowest_of_the_charges_tried_somewhere_in_the_gap": 5, "sites_by_unpaired_electrons": {"1": 6}, "sites_by_element_with_most_spin": {"Ti": 6}, "the_guests_spin_and_bonds_are_of": "the 1 of these sites with no carrier elsewhere", "spin_on_the_added_B_where_the_state_has_unpaired_electrons": {"mean": 0.01, "sites": 1}, "bonds_of_the_added_B": {"O": {"mean_number": 3.0, "mean_length_angstrom": 1.36}}, "formation_energy_in_r2scan_ev": {"mean": -6.11, "standard_deviation": 0.33, "sites": 6}}, {"charge": "+1", "sites_by_where_its_carriers_lie": {"some trapped elsewhere in the film": 6}, "sites_where_it_is_the_lowest_of_the_charges_tried_somewhere_in_the_gap": 6, "sites_by_unpaired_electrons": {"2": 6}, "sites_by_element_with_most_spin": {"Ti": 6}, "spin_on_the_added_B_where_the_state_has_unpaired_electrons": {"mean": 0.0, "standard_deviation": 0.01, "sites": 6}, "bonds_of_the_added_B": {"O": {"mean_number": 3.2, "mean_length_angstrom": 1.39}}, "formation_energy_in_r2scan_ev": {"mean": -3.27, "standard_deviation": 0.33, "sites": 5}}], "film": {"cells": 6, "atoms_in_a_cell": {"O": 72, "Ti": 36}, "atoms_of_all_its_cells_by_number_of_bonds_in_r2scan": {"O": {"2": 92, "3": 292, "4": 48}, "Ti": {"4": 3, "5": 57, "6": 137, "7": 19}}, "density_in_r2scan_rvv10_g_per_cm3": 3.85, "static_dielectric_constant_in_r2scan": 33.0, "electronic_dielectric_constant_in_r2scan": 5.6, "gap_in_hse06_ev": 4.24, "gap_in_r2scan_ev": 2.98, "cells_found_to_trap_one_hole_stably_with_nothing_added_in_hse06": "6 of 6", "level_of_that_hole_above_valence_edge_in_hse06_ev": {"mean": 1.12, "standard_deviation": 0.08, "sites": 6}, "cells_found_to_trap_one_electron_stably_with_nothing_added_in_hse06": "6 of 6", "level_of_that_electron_above_valence_edge_in_hse06_ev": {"mean": 3.54, "standard_deviation": 0.08, "sites": 6}}, "run_times": ["a batch of r²SCAN relaxations in our DFT code, 119 runs (108 to 109 atoms): 12 to 775 s each on 16 vCPUs (AMD EPYC, Intel Xeon).", "a batch of HSE06 relaxations in our DFT code, 35 runs (108 to 109 atoms): 41 to 760 s each on 16 vCPUs (AMD EPYC).", "a batch of HSE06 single points in our DFT code (109 atoms): 39 s on 16 vCPUs (AMD EPYC).", "a further r²SCAN relaxation in our DFT code, 3 runs (109 atoms): 74 to 207 s each on 8 vCPUs (Intel Xeon).", "a further HSE06 relaxation in our DFT code (109 atoms): 433 s on 16 vCPUs (Intel Xeon).", "a further r²SCAN relaxation in our DFT code (109 atoms): 70 s on 16 vCPUs (Intel Xeon).", "a further HSE06 relaxation in our DFT code: 331 s on 8 vCPUs (Intel Xeon)."]}